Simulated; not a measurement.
{"property": "capture of carriers at a defect's level", "host": "Hf₀.₅Zr₀.₅O₂ in hafnia's polar orthorhombic form, with Hf and Zr in alternate (001) planes", "formula": "HfZrO4", "space_group": "Pc", "defect": "C on a site of O next to F on a site of O", "symbol": "C_O–F_O", "level": "(-1/-2)", "lies_on": "site 1 of O's 4 kinds (1 Hf and 2 Zr at a mean 2.11 Å in the crystal) and site 4 of O's 4 kinds (2 Hf and 2 Zr at a mean 2.19 Å in the crystal)", "series": ["Capture at the levels of C_O–F_O in Hf₀.₅Zr₀.₅O₂ in hafnia's polar orthorhombic form, with Hf and Zr in alternate (001) planes", "Capture at the (-1/-2) level of C_O in Hf₀.₅Zr₀.₅O₂ in hafnia's polar orthorhombic form, with Hf and Zr in alternate (001) planes, alone and with a neighbouring defect", "Capture at the (-1/-2) level of F_O in Hf₀.₅Zr₀.₅O₂ in hafnia's polar orthorhombic form, with Hf and Zr in alternate (001) planes, alone and with a neighbouring defect"], "method": "Every value is calculated by DFT, and not measured, in our plane-wave PAW DFT code. Each is under its method's name: the screened hybrid HSE06; DD-r²SCAN, which is r²SCAN with a share of 1/ε∞ = 0.205 of unscreened exact exchange; the middle-range hybrid HISS; or plain r²SCAN, whose gap is too narrow. The cell has 144 sites, on r²SCAN's lattice, with one mean-value k-point and smooth cutoffs centred on 510 eV (HSE06 and HISS) and 570 eV (DD-r²SCAN and r²SCAN). Each charge's start came from a search of many sites, shapes and spins in r²SCAN and HSE06, on an earlier build. HSE06 relaxed those starts. To find two states that a downhill path joins, one charge's structure is then given the other charge and relaxed. Each method relaxed both states at those spins, and followed each along the line through the minima, with closed shells kept unpolarised. Lower electronic states were searched for at both minima's structures, and not at the other points. The points take a looser SCF tolerance than the default, which moved a test's energy by under 0.2 meV. Where the carrier leaves its orbital on the defect, the difference of the two curves is extended as a straight line. Levels have Kumagai and Oba's correction (Phys. Rev. B 89, 195205), and count from that method's own band edges. The ions beyond the cell are added, as a second vibration that a point charge displaces, to the relaxation energies, Huang–Rhys factors, light, barriers and cross-sections. Cross-sections follow Alkauskas, Yan and Van de Walle (Phys. Rev. B 90, 075202), on each method's anharmonic curves. All take HSE06's electron–phonon coupling with the bands within 26 meV of the edge, uncorrected for the cell's charge, and a point charge's Sommerfeld factor at HSE06's harmonic mean mass. That analysis is by our own code. There is no spin–orbit coupling, dispersion term, vibrational entropy or narrowing of the gap by vibrations.", "lab_check": {"result": "This kind missed most of the marks that were set before it was compared with measurements. Only its levels passed. The figures are HSE06's, mostly for Si, Ge and GaN, and no gate oxide or silicon nitride was checked.", "levels": "Passed in HSE06 and DD-r²SCAN, and missed in the other two. 55 of 57 were found, and missed by 0.13 eV on average (10% of the gap), and by up to 0.67. DD-r²SCAN's missed by 0.13, HISS's by 0.18 and r²SCAN's by 0.28. Differences within a host missed by 0.14 eV, which is 90% of their mean size, though those over 0.2 eV had the right sign in 93% of pairs. The only three in oxides (Ga₂O₃ and ZnO) were all about 0.4 eV too shallow (34 to 71% of their depth). HSE06's gaps of GaN and AlN are 8% too narrow, and the other hybrids' 5 to 16% too wide. Oxides' gaps may be further off.", "relaxation_energies": "Missed. 20 were too large by 0.17 eV on average (53% of the measured mean), as an offset and not a factor, and the other hybrids' were larger still. In GaN about 0.07 eV of that comes from how the measured ones are defined. Changes within a host were good to 28%, and those over 0.1 eV had the right sign in 96% of pairs. Ten phonon energies were 37% too low, largely as they leave out the ions beyond the cell.", "light": "Missed. All 16 energies were too low, by 0.45 eV on average (17%; DD-r²SCAN's missed by 12% and HISS's by 11%) and by up to 1.3 in ZnO, though changes over 0.2 eV within a host all had the right sign. Ten widths in GaN were within 11% on average, but their order was unreliable.", "cross_sections": "Missed badly. 30 of 44 got a value. The 16 that release under three times their relaxation energy were off by a median factor of 10, and by up to 10⁵. The other 14 were off by a median factor of about 6,000, and by up to 10¹⁰ or more, nearly all too low, as were all 7 at attractive centres.", "barriers": "Missed. The cross-sections' own had a value for only 11, which missed by 0.02 eV on average, or as much as their size. Of the 16 classical barriers on the curves, 8 were under 0.1 eV, and the rest were 0.12 to 2.3 eV. So a high barrier or a small cross-section here doesn't show that the real capture is slow."}, "known_error": "A random sample, of 69 levels of 25 defects, was repeated in HSE06 in a cell about twice as large, at one k-point. In gaps over 2 eV the levels moved by 0.3% of the gap on average, the relaxation energies by 1.5% of their mean and the barriers by 5% of theirs. In narrower gaps those were 1.3%, 7% and 27%, the last mostly in a few cases. Cross-sections typically moved under twofold, but at worst by over 10⁵ (in Ge). By the later, fuller set of those repeats, about one in nine distances between the minima, and one in seven Huang–Rhys factors, moved by 10% or more. Searching 26 crossings in all coordinates changed their barriers by about 20% of their mean, and lowered 5 by over 0.1 eV. In a small cell, VASP's HSE06 repeated 172 sums of the two relaxation energies to 0.3% of their mean in the wider gaps, and to 0.5% in the narrower. In one more it ended in another electronic state, and was 55% higher. A barrier that rests on an extended curve is rough. Searching 61 defects again, with three times the random moves, found a lower state at 7 of their 183 stable charges (4%).", "definitions": "Q is the mass-weighted distance along the straight line from the higher charge's minimum (x = 0) to the lower's (x = 1). A charge's relaxation energy is its energy at the other's structure above its own minimum. Its phonon energy is from the cell's curvature along Q about that minimum, and its Huang–Rhys factor counts the phonons in its relaxation. A barrier on the curves is the least classical energy at which the two states meet, with the carrier at its band's edge. Tunnelling or a crossing off the line can make a real activation energy far lower, and a repulsive centre's field adds to it. Marcus's is (released − λ)²/4λ, for the mean relaxation energy λ, where the two are within twofold. A capture is inverted if it releases more than the final charge's relaxation energy. Light's energies are vertical ones, between the level and that band's edge. They're given where they lie in the gap and both charges keep the carrier on the defect, and don't show that it glows. A width is at half height, for a Gaussian. It takes one vibration along the line for all those in the cell, and so is narrower than they would give wherever soft and stiff ones both take part. A cross-section is for direct capture by many phonons alone, into one final structure, and is the coefficient over √(3kT/m), with the density-of-states mass. It leaves out capture through excited or hydrogen-like states, other vibrations, Auger capture and light, so a real one can be far larger. The carrier is taken to be in its band, though many oxides trap holes by themselves. A host's atom between the sites, with an empty site beside it, has sometimes just swung aside by about 1 Å, with its bonds whole. A small v is a vacancy.", "notes_with_values_in_HSE06_unless_they_name_another_method": ["In this host HSE06 traps a hole with no defect, about 0.35 eV from its band's edge. So a defect binds one only by as much as its level is deeper than that.", "Some of these results are doubtful; see the notes after them."], "band_gap_eV": {"HSE06": 5.62, "DD-r²SCAN": 6.33, "HISS": 6.49, "r²SCAN": 4.47}, "level_above_valence_band_eV": {"HSE06": 5.52, "DD-r²SCAN": 5.93, "HISS": 6.2, "r²SCAN": 4.67}, "distance_between_the_minima_u½Å": {"HSE06": 2.06, "DD-r²SCAN": 2.02, "HISS": 2.04, "r²SCAN": 1.6}, "longest_move_of_an_atom_Å": {"HSE06": 0.2, "DD-r²SCAN": 0.2, "HISS": 0.23, "r²SCAN": 0.15}, "part_of_each_relaxation_energy_from_ions_beyond_the_cell_eV": 0.29, "states": [{"charge": -1, "net_spin_μB": 0, "structure_in_HSE06": "One C lies on a 4-fold site of O, with 2 Zr at 2.09 to 2.15 Å, 2 Hf at 2.12 to 2.14 Å, 1 F at 2.60 Å and 2 O at 2.63 to 2.67 Å. One F lies on a 3-fold site of O, with 2 Zr at 2.08 to 2.38 Å, 1 Hf at 2.29 Å, 1 C at 2.60 Å and 3 O at 2.65 to 2.69 Å. Those two atoms are 2.60 Å apart.", "relaxation_energy_eV": {"HSE06": 1.03, "DD-r²SCAN": 1.07, "HISS": 1.09, "r²SCAN": 0.74}, "phonon_energy_meV": {"HSE06": 38, "DD-r²SCAN": 40, "HISS": 41, "r²SCAN": 38}, "Huang_Rhys_factor": {"HSE06": 23.0, "DD-r²SCAN": 23.0, "HISS": 23.0, "r²SCAN": 15.0}}, {"charge": -2, "net_spin_μB": 1, "structure_in_HSE06": "One C lies on a 4-fold site of O, with 2 Zr at 2.09 to 2.15 Å, 2 Hf at 2.12 to 2.15 Å, 1 F at 2.60 Å and 3 O at 2.63 to 2.71 Å. One F lies on a 3-fold site of O, with 2 Zr at 2.13 to 2.37 Å, 1 Hf at 2.27 Å, 1 C at 2.60 Å and 3 O at 2.65 to 2.72 Å. Those two atoms are 2.60 Å apart.", "relaxation_is_a_rough_one_from_an_extended_curve_in": "HSE06, DD-r²SCAN, HISS and r²SCAN", "relaxation_energy_eV": {"HSE06": 0.81, "DD-r²SCAN": 0.89, "HISS": 0.91, "r²SCAN": 0.58}, "phonon_energy_meV": {"HSE06": 35, "DD-r²SCAN": 37, "HISS": 38, "r²SCAN": 25}, "Huang_Rhys_factor": {"HSE06": 19.0, "DD-r²SCAN": 20.0, "HISS": 20.0, "r²SCAN": 15.0}}], "electron_capture": {"reaction": "C_O–F_O(-1) + e⁻ → C_O–F_O(-2)", "centre": "repulsive", "energy_released_eV": {"HSE06": 0.1, "DD-r²SCAN": 0.4, "HISS": 0.3, "r²SCAN": -0.2}, "barrier_rests_on_an_extended_curve_in": "HSE06, DD-r²SCAN and r²SCAN", "barrier_on_the_curves_eV": {"DD-r²SCAN": 0.07}, "Marcus's_barrier_eV": {"HSE06": 0.19, "DD-r²SCAN": 0.09, "HISS": 0.12, "r²SCAN": 0.28}, "absorbed_light_that_frees_the_carrier_eV": {"HSE06": 1.13, "DD-r²SCAN": 1.47, "HISS": 1.39, "r²SCAN": 0.54}, "direct_multiphonon_cross_section_at_300_K_cm²": {"HSE06": 9.2e-19, "DD-r²SCAN": 4.8e-17, "HISS": 7e-18, "r²SCAN": 5.9e-21}, "its_range_among_the_hybrids_in_decades": 1.7, "in_HSE06": {"coupling_eV_per_u½Å": 0.061, "coupling_taken_at": "C_O–F_O(-2)", "Sommerfeld_factor_at_300_K": 0.015, "coefficient_at_300_K_cm³_per_s": 8e-12, "cross_section_cm²": {"150 K": 1.3e-20, "450 K": 7e-18}, "its_activation_energy_near_300_K_eV": 0.14}}, "hole_capture": {"reaction": "C_O–F_O(-2) + h⁺ → C_O–F_O(-1)", "centre": "attractive", "energy_released_eV": {"HSE06": 5.52, "DD-r²SCAN": 5.93, "HISS": 6.2, "r²SCAN": 4.67}, "barrier_rests_on_an_extended_curve_in": "r²SCAN", "barrier_on_the_curves_eV": {"HSE06": "over 2.5", "DD-r²SCAN": "over 2.5", "HISS": "over 2.5", "r²SCAN": "over 2.5"}, "Marcus's_barrier_eV": {"HSE06": "over 2.5", "DD-r²SCAN": "over 2.5", "HISS": "over 2.5", "r²SCAN": "over 2.5"}, "emitted_light_eV": {"HSE06": 4.49, "DD-r²SCAN": 4.86, "HISS": 5.1, "r²SCAN": 3.93}, "its_width_at_0_K_eV": {"HSE06": 0.56, "DD-r²SCAN": 0.57, "HISS": 0.56, "r²SCAN": 0.53}, "doubts_on_the_cross_section": "In HSE06 the capture releases over three times its relaxation energy, where one vibration gives far too little, and other routes usually take over. An attractive centre often captures much faster through its hydrogen-like states.", "direct_multiphonon_cross_section_at_300_K_cm²": {"HSE06": "under 1e-24", "DD-r²SCAN": "under 1e-24", "HISS": "under 1e-24", "r²SCAN": "under 1e-24"}, "in_HSE06": {"coupling_eV_per_u½Å": 0.0073, "coupling_taken_at": "C_O–F_O(-2)", "Sommerfeld_factor_at_300_K": 18.0}}, "agreement_between_methods": {"the_level_lies": {"in the gap's upper half": "HSE06, DD-r²SCAN and HISS", "outside the gap": "r²SCAN"}, "the_lower_barrier_on_the_curves_is": {"the electron's": "HSE06, DD-r²SCAN, HISS and r²SCAN"}, "the_electron's_capture_is": {"not inverted": "HSE06, DD-r²SCAN, HISS and r²SCAN"}, "the_hole's_capture_is": {"inverted": "HSE06, DD-r²SCAN, HISS and r²SCAN"}, "range_of_λ_among_the_hybrids_as_percent_of_its_mean": 8}, "atoms_in_HSE06": {"orbital_that_takes_the_carrier": "By Löwdin's projections at x = 0.5 and one k-point, which can make like atoms differ, it has 44% on Zr1 (mostly d), 15% on Zr5 (mostly d), 5% on Hf3 (mostly d) and 5% on Zr4 (mostly d), and 10% on the half of the atoms that is furthest from the defect.", "bonds_and_near_distances_that_change_most_Å_from_-1_to_-2": ["O9–Hf4 2.292 → 2.133", "Zr1–O4 2.276 → 2.432", "Zr1–O7 2.086 → 2.160", "Zr1–O9 2.120 → 2.178", "Zr1–F1 2.079 → 2.133", "Zr5–O8 2.269 → 2.216"], "columns": "atom | place at x = 0, in Å from the defect's middle | move to x = 1, in Å | moments at x = 0 and 1, in μB | Bader charges likewise", "nearest_atoms": ["C1 | 0.36 1.23 -0.24 | 0.00 0.00 0.01 | 0.00 0.00 | -1.90 -1.90", "F1 | -0.36 -1.23 0.24 | 0.01 -0.01 -0.02 | 0.00 0.01 | -0.83 -0.84", "Zr1 | -1.27 -2.90 1.07 | -0.09 0.01 0.06 | 0.00 0.45 | 2.75 2.42", "Zr2 | 1.50 0.02 1.03 | -0.01 -0.01 0.00 | 0.00 0.00 | 2.54 2.53", "Hf1 | 1.75 2.24 -1.48 | 0.00 0.00 0.00 | 0.00 0.00 | 2.64 2.64", "Hf2 | -0.82 0.06 -1.60 | -0.01 -0.01 0.01 | 0.00 0.00 | 2.65 2.66", "Zr3 | -1.12 2.21 0.96 | 0.00 0.00 0.00 | 0.00 0.00 | 2.58 2.58", "O1 | 0.21 1.31 2.39 | 0.00 0.00 0.00 | 0.00 0.00 | -1.38 -1.38", "O2 | -2.95 -1.80 0.32 | -0.02 0.10 -0.11 | 0.00 0.04 | -1.37 -1.38", "O3 | 0.20 1.30 -2.91 | -0.01 -0.01 0.00 | 0.00 0.00 | -1.38 -1.38", "O4 | 0.38 -3.75 -0.25 | 0.03 -0.05 -0.03 | 0.00 0.01 | -1.39 -1.39", "O5 | 2.28 -1.73 0.23 | 0.00 -0.01 0.01 | 0.00 0.00 | -1.38 -1.38", "O6 | -2.33 0.85 -0.29 | 0.01 0.04 -0.01 | 0.00 0.00 | -1.39 -1.39", "O7 | 0.16 -3.80 2.30 | 0.05 0.00 0.01 | 0.00 0.02 | -1.39 -1.40", "O8 | -2.26 -4.18 -0.24 | -0.03 -0.01 -0.02 | 0.00 0.02 | -1.38 -1.41", "Zr4 | -3.82 -0.07 1.01 | -0.01 0.01 -0.01 | 0.00 0.02 | 2.74 2.72", "O9 | -2.47 -4.14 2.30 | 0.06 -0.15 0.11 | 0.00 0.05 | -1.39 -1.43", "Hf3 | -3.50 -2.75 3.57 | 0.01 -0.03 -0.02 | 0.00 0.10 | 2.78 2.72", "Hf4 | -0.86 -5.15 3.58 | 0.02 0.00 0.00 | 0.00 0.03 | 2.77 2.75", "Zr5 | -3.85 -5.16 1.03 | 0.02 0.07 0.01 | 0.00 0.13 | 2.74 2.66"]}, "curves_in_HSE06": {"columns": "x | Q in u½Å | the cell's energy in eV above its own minimum, of C_O–F_O(-1) | of C_O–F_O(-2). Brackets mark a point that the curve leaves out, as one charge's electrons are changing their state there or before it, and a dash one that wasn't obtained.", "points": ["-1.85 | -3.81 | 2.613 | (2.751)", "-1.37 | -2.82 | 1.406 | (1.577)", "-0.90 | -1.85 | 0.602 | (0.801)", "-0.43 | -0.90 | 0.140 | (0.359)", "0.00 | 0.00 | 0.000 | (0.220)", "0.25 | 0.52 | 0.047 | (0.213)", "0.50 | 1.03 | 0.186 | 0.128", "0.75 | 1.55 | 0.419 | 0.036", "1.00 | 2.06 | 0.746 | 0.000", "1.50 | 3.10 | 1.698 | 0.170", "1.93 | 3.98 | 2.823 | 0.617", "2.38 | 4.91 | 4.308 | 1.411", "2.85 | 5.86 | 6.168 | 2.609"]}, "repeats": {"HSE06_in_96_sites_at_one_k_point": {"note": "A relaxation energy is a rough one, from an extended curve.", "level_above_valence_band_eV": 5.52, "distance_u½Å": 2.11, "relaxation_energies_eV": [1.05, 0.87], "barriers_eV": {"hole": "over 2.5"}}}, "host_crystal": {"primitive_cell_Å": ["0.0000 5.0511 0.0000", "-0.0077 0.0000 5.0781", "5.2654 0.0000 -0.0080"], "supercell_matrix": [[-2, 1, -1], [1, -2, -1], [-1, -2, 1]], "nearest_image_Å": 12.5, "means_over_directions_in_r²SCAN": {"optical_permittivity": 4.88, "static_permittivity": 23.6, "mean_longitudinal_optical_phonon_meV": 83}, "masses_of_one_band_and_valley_in_HSE06": {"electron": {"density_of_states": 1.8, "harmonic_mean": 1.8}, "hole": {"density_of_states": 2.5, "harmonic_mean": 1.7}}}, "notes_on_the_results": {"notes_with_values_in_HSE06_unless_they_name_another_method": ["In r²SCAN the level lies outside the gap, so one of the two charges would give up its carrier to a band.", "With no defect, this host traps electrons in HSE06, and this level is little deeper than that, if at all. "]}, "run_times": ["HSE06 relaxation and search for lower electronic states in our DFT code, 3 runs (144 atoms): 32 to 51 s each on one H100.", "HSE06 in our DFT code: both charges' relaxations, the points of both curves, and the searches for lower electronic states, 2 runs (96 to 144 atoms): 142 to 260 s each on one H100.", "HSE06 relaxation of the perfect supercell, and band edges in the primitive cell, in our DFT code, 2 runs (96 to 144 atoms): 12 to 24 s each on one H200.", "HSE06 electron–phonon couplings with the band edges in our DFT code (144 atoms): 106 s on one H100.", "DD-r²SCAN in our DFT code: both charges' relaxations, the points of both curves, and the searches for lower electronic states (144 atoms): 323 s on one H100.", "DD-r²SCAN relaxation of the perfect supercell, and band edges in the primitive cell, in our DFT code (144 atoms): 31 s on one H200.", "HISS in our DFT code: both charges' relaxations, the points of both curves, and the searches for lower electronic states (144 atoms): 371 s on one H100.", "HISS relaxation of the perfect supercell, and band edges in the primitive cell, in our DFT code (144 atoms): 34 s on one H200.", "r²SCAN in our DFT code: both charges' relaxations, the points of both curves, and the searches for lower electronic states (144 atoms): 1,649 s on 32 vCPUs (Intel Xeon Platinum 8488C).", "r²SCAN relaxation of the perfect supercell, and band edges in the primitive cell, in our DFT code (144 atoms): 30 s on 32 vCPUs (AMD EPYC)."]}